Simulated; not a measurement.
{"formula": "Cu9O2(SeO3)4Cl6", "space_group": "C2/m", "property": "magnetic ground state among collinear orders", "method": {"name": "r²SCAN", "program": "dft", "known_error": "On insulators without a U in our tests, it told rightly whether a magnet has a net moment or is an antiferromagnet in 124 of 135, missed measured ordered moments by 0.4 μB on average, and gave an order to 9 of 22 that really have none. Its competing phases and elements may have used any of our builds. Put on one zero, their energies agreed within 0.13 meV per atom in nine of ten, but about one magnetic run in fifty ended in another state."}, "notes": ["The moments are spins alone, and a site's is that within a sphere whose radius is about 0.4 of its atom's shortest bond.", "A label such as Cu1 counts that element's sites, in the structure's order.", "r²SCAN binds monovalent Cu in oxides too weakly against divalent Cu and the metal, by about 0.1 eV for each Cu atom in our test against measurement. So it makes Cu₂O unstable against CuO and Cu, though the real one is stable. r²SCAN binds monovalent Cu in halides too weakly against divalent Cu and the metal, by 0.3 to 0.5 eV for each Cu atom in our tests against measurement. So it makes the real CuCl, CuBr and CuI unstable, and halides with less Cu too stable."], "caution": "Some of these results are doubtful; see the notes after them.", "values": {"magnetic_order": "antiferromagnetic", "kind_of_order_is_decided_in_this_method": true, "net_moment_μB_per_formula_unit": 0.0, "site_moments_μB": {"Cu1": [0.63, -0.63], "Cu2": [0.66, -0.66], "Cu3": [0.64, -0.64], "Cu4": [0.63, -0.63], "Cu5": [0.65, -0.65], "Cl1": [0.14, -0.14], "Cl2": [0.07, -0.07], "Cl3": [0.08, -0.08], "O1": [0.06, -0.06], "O2": [0.16, -0.16], "O5": [0.1, -0.1]}, "list_of_orders": [{"order": "the ground state's order (spins opposed in all of the Cu2–Cu3 pairs at 2.90 Å, none of the Cu2–Cu5 pairs at 3.19 Å, none of the Cu1–Cu3 pairs at 3.25 Å and none of the Cu4–Cu5 pairs at 3.69 Å)", "energy_meV_per_magnetic_atom": -11.7}, {"order": "spins opposed in 3/4 of the Cu2–Cu3 pairs at 2.90 Å, 1/4 of the Cu2–Cu5 pairs at 3.19 Å, none of the Cu1–Cu3 pairs at 3.25 Å and half of the Cu4–Cu5 pairs at 3.69 Å", "energy_meV_per_magnetic_atom": -11.5}, {"order": "spins opposed in all of the Cu2–Cu3 pairs at 2.90 Å, none of the Cu2–Cu5 pairs at 3.19 Å, none of the Cu1–Cu3 pairs at 3.25 Å and all of the Cu4–Cu5 pairs at 3.69 Å", "energy_meV_per_magnetic_atom": -11.0}, {"order": "parallel spins", "energy_meV_per_magnetic_atom": 0}]}, "structure": {"cell": {"a": 14.98, "b": 6.274, "c": 12.975, "beta": 119.9}, "sites": [["Cu", "2a", 0, 0, 0], ["Cu", "4f", 0.25, 0.25, 0.5], ["Cu", "4i", 0.1169, 0, 0.288], ["Cu", "4i", 0.2143, 0, 0.7639], ["Cu", "4i", 0.3802, 0, 0.4069], ["Se", "4i", 0.2485, 0, 0.1389], ["Se", "4i", 0.4619, 0, 0.7003], ["Cl", "4i", 0.0524, 0, 0.8578], ["Cl", "4i", 0.1316, 0, 0.563], ["Cl", "4i", 0.3481, 0, 0.9473], ["O", "4i", 0.1326, 0, 0.1356], ["O", "4i", 0.2595, 0, 0.4208], ["O", "4i", 0.4837, 0, 0.5825], ["O", "8j", 0.1254, 0.2975, 0.3407], ["O", "8j", 0.187, 0.3064, 0.7554]], "relaxed_in": "r²SCAN", "starting_structure": "a measured one from the Crystallography Open Database"}, "ground_state": {"method": "r²SCAN", "program": "dft", "energy_above_hull_meV_per_atom": 4}, "notes_on_the_results": {"notes": ["By their coarse meshes of k-points, the list's energies can be several meV off.", "Spins are opposed in all of the Cu2–Cu3 pairs at 2.92 Å and in none of the Cu2–Cu2 pairs at 3.14 Å.", "This is the lowest state found from 68 collinear starts. The list's distances and energies, per Cu, are from rougher runs with fewer k-points, on the structure relaxed from parallel spins. With the two compared states relaxed and with the full k-points, this state lies 13.3 meV per Cu below parallel spins. The list leaves out further states, from −10.5 up.", "Without a U, the gap in r²SCAN of a compound with moments on an open d shell can be several times too narrow."]}}